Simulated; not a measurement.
{"formula": "Pr2Mn3Sb4S12", "space_group": "P-1", "property": "altermagnetism and spin splitting", "method": {"name": "r²SCAN", "program": "our DFT code", "known_error": "Its classing of a given order agreed with a second analysis for all 137 antiferromagnets in our tests, so it is as sure as the calculated order and structure."}, "notes": ["The class leaves out the moments of the 4f electrons that are held in the core, and so holds only while those have no order of their own.", "The values leave out spin–orbit coupling.", "The remaining notes are on the crystal's structure and ground state.", "Pr is calculated as trivalent, with its 4f electrons held in the core, so their moment and levels are left out. Its PAW file is pslibrary's, regenerated with an added f projector that was set by agreement with VASP.", "The ground state's values with spin–orbit coupling are our DFT code's without it, plus the changes that VASP finds in r²SCAN, since our DFT code can't add it with our PAW files that hold 4f electrons in the core.", "r²SCAN can choose the wrong magnetic order, or give one to a crystal that really has none."], "caution": "The crystal's structure or ground state is in some doubt; see the notes after the results.", "values": {"is_altermagnet_without_4f_moments": false, "largest_spin_moment_within_a_sphere_without_4f_moments_μB": 4.25}, "structure": {"cell": {"a": 3.925, "b": 10.238, "c": 12.189, "alpha": 93.56, "beta": 98.19, "gamma": 100.91}, "sites": [["Pr", "2i", 0.1187, 0.3441, 0.861], ["Mn", "1a", 0, 0, 0], ["Mn", "2i", 0.2297, 0.9952, 0.3831], ["Sb", "2i", 0.2702, 0.7378, 0.8199], ["Sb", "2i", 0.4735, 0.6653, 0.4494], ["S", "2i", 0.0953, 0.4722, 0.6493], ["S", "2i", 0.136, 0.0842, 0.1967], ["S", "2i", 0.1847, 0.8629, 0.5442], ["S", "2i", 0.2633, 0.439, 0.1038], ["S", "2i", 0.4139, 0.8223, 0.0224], ["S", "2i", 0.4864, 0.195, 0.709]], "relaxed_in": "r²SCAN", "starting_structure": "a measured one from the Crystallography Open Database"}, "ground_state": {"method": "r²SCAN", "program": "our DFT code", "energy_above_hull_meV_per_atom": 9, "magnetic_order_without_4f_moments": "antiferromagnetic"}, "notes_on_the_results": {"notes": ["In the calculated order, spins are opposed in all of the Mn2–Mn2 pairs at 3.29 Å and in none at 3.59 Å. An element's sites are numbered as they come in the structure. The real crystal's pattern can be another.", "It isn't an altermagnet, since a translation takes one spin's atoms to the other's, which makes the two spins' bands the same at every k-point. None of the orders that were searched is one.", "The remaining notes are on the crystal's structure and ground state.", "The crystal's relaxation began in space group C2/m with 21 atoms in the primitive cell, and didn't keep that symmetry.", "Without a U, the gap in r²SCAN of a compound with moments on an open d shell can be several times too narrow."]}}